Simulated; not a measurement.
{"formula": "Sr2RhSbO6", "space_group": "P2_1/c", "property": "point defect", "of": {"defect": "O vacancy", "site": ["O", "4e", 0.253, 0.7211, 0.464]}, "method": {"name": "DD-RSH-CAM supercell at one k-point, with the atoms held where r²SCAN left them after a search in PBEsol, and corrected for its size", "program": "VASP 6.6.1, with our DFT code for the band gap and the permittivities, and pydefect 0.10.1 for the correction", "known_error": "Seven anion vacancies' levels were 0.2 eV from measured ones on average."}, "notes": ["This method has missed carriers that trap themselves on low-spin Co in its oxides, so it may miss one on Rh here, and a level near a band edge may in truth be deeper.", "Each charge's spin was chosen at a k-point that splits degenerate levels, and in PBEsol unless another came close there, so a higher one may be the true one."], "caution": "Some of these results are doubtful; see the notes after them.", "structure": {"cell": {"a": 5.649, "b": 5.61, "c": 9.743, "beta": 125.35}, "sites": [["Sr", "4e", 0.2438, 0.0292, 0.7491], ["Rh", "2a", 0, 0, 0], ["Sb", "2d", 0.5, 0, 0.5], ["O", "4e", 0.1867, 0.2125, 0.464], ["O", "4e", 0.253, 0.7211, 0.464], ["O", "4e", 0.3238, 0.0086, 0.255]], "relaxed_in": "r²SCAN", "starting_structure": "a calculated one from the Alexandria database"}, "values": {"host_band_gap_eV": 2.99, "stable_charges": [1, 0, -1], "transition_levels": [{"charges": "+1/0", "above_valence_band_eV": 1.08, "below_conduction_band_eV": 1.91}, {"charges": "0/-1", "above_valence_band_eV": 2.05, "below_conduction_band_eV": 0.94}]}, "ground_state": {"method": "r²SCAN", "program": "our DFT code", "energy_above_hull_meV_per_atom": 19, "magnetic_order": "none"}, "notes_on_the_results": {"notes": ["Charges from +2 to −2 were calculated, in a supercell of 80 atoms whose images lie 11.2 Å apart. There, at one mean-value k-point, away from Γ, VASP relaxed 14 defect structures with PBEsol, and then, with r²SCAN, the best at each charge that the defect held. A relaxation stops, often at its first step in the second functional, once it is predicted to gain under 4 meV more in the first or 8 meV in the second, and that gain is counted. One that runs out of steps may have up to 50 meV left. The size correction (after Kumagai and Oba) uses a static permittivity of 14.4 to 15.7 by axis. Of three sites it is on the one that is lowest at a charge of +2, by 0.07 and 0.10 eV in PBEsol. Its other charges were started only there, and on another site its levels may differ.", "VASP then ran DD-RSH-CAM on four of the defect's structures and on the perfect cell, with the atoms held. Those are the states that were stable in r²SCAN or might become so, and the hybrid hasn't tested any other charge. The valence-band top is the perfect cell's highest level, moved by r²SCAN's step from its k-point to the true top, and the gap of 3.0 eV is DD-RSH-CAM's by our DFT code. These values leave out spin–orbit coupling, which narrows the ground state's gap by 0.04 eV. DD-RSH-CAM's share of exact exchange falls from 100% at short range to 16% at long range, which is the inverse of the crystal's electronic permittivity, and is half way between at 0.3 Å. Where a band edge is made of d levels whose shell isn't full, DD-RSH-CAM's gap can be far too wide: by 1 to 3 eV in the monoxides from MnO to NiO (Liu et al., 2020, J. Phys.: Condens. Matter 32, 015502). In our tests it is 0.7 eV too wide in TiO₂, whose shell is empty, and in LiCoO₂, whose cobalt has no moment, it is 6.5 eV where HSE06 gives 4.2.", "As the Fermi level rises through the gap, the defect's charge goes from +1 to 0, then −1. (+1/0) lies 1.08 eV above the valence-band top and 1.91 eV below the conduction-band bottom. (0/−1) lies 2.05 eV above the valence-band top and 0.94 eV below the conduction-band bottom.", "Counting from the valence-band top, the study from r²SCAN's energies, in HSE06's gap of 2.0 eV, has (+1/0) at 0.56 eV; (0/−1) at 1.72 eV. That puts (+1/0) 1.47 eV and (0/−1) 0.31 eV below HSE06's conduction-band bottom. Not all of that study's levels are settled.", "At a charge of +1, with three unpaired electrons and 56% of the atoms' spin on one Rh, its nearest Sb (at first 1.99 Å away) moves by under 0.05 Å on average, and its nearest Rh (at first 2.07 Å away) moves about 0.05 Å inwards. At a charge of 0, its nearest Sb (at first 1.99 Å away) moves about 0.1 Å inwards, and its nearest Rh (at first 2.07 Å away) moves about 0.15 Å inwards. At a charge of −1, with one unpaired electron and 71% of the atoms' spin on one Rh, its nearest Sb (at first 1.99 Å away) moves about 0.15 Å inwards, and its nearest Rh (at first 2.07 Å away) moves about 0.2 Å inwards.", "At a charge of +1, DD-RSH-CAM leaves a force of 1.4 eV/Å, net of any in the perfect cell, on an atom, so that state might gain up to some tenths of an eV by relaxing.", "The remaining notes are on the crystal's structure and ground state.", "In our tests on compounds of Rh, Ir, Pd, Pt or Au with oxygen or a halogen, so narrow a gap in r²SCAN was typically 45 to 65% narrower than HSE06's, which may itself be too wide."]}, "run_times": {"this_property": ["Our DFT code, r²SCAN DFPT permittivity and Born charges with their ground state (20 atoms, 96 k-points, further k-points of its own for the field's response): 43 s on 16 vCPUs (AMD EPYC).", "Our DFT code, RPA@r²SCAN dielectric matrix at one q-point with its ground state (20 atoms, 2 k-points, 1,050 empty bands, 150 eV screening cutoff): 29 s on 16 vCPUs (Intel Xeon).", "Our DFT code, DD-RSH-CAM single point (20 atoms, 75 k-points): 2.9 min on 16 vCPUs (Intel Xeon).", "Our DFT code, DD-RSH-CAM's screened stand-in single point with band energies (20 atoms, 75 k-points, bands at 1 k-point): 4.2 min on 16 vCPUs (Intel Xeon).", "Our DFT code, r²SCAN single point (20 atoms, 36 k-points): 11 s on 4 vCPUs (Intel Xeon).", "Our DFT code, HSE06 single point with band energies (20 atoms, 75 k-points, bands at 1 k-point): 3.1 min on 16 vCPUs (Intel Xeon).", "Our DFT code, r²SCAN single point with band energies (20 atoms, 80 k-points, bands at 4 k-points): 16 s on 4 vCPUs (Intel Xeon).", "Our DFT code, r²SCAN DFPT Γ-point phonons, permittivity and Born charges with their ground state (20 atoms, 96 k-points, further k-points of its own for the field's response): 2.6 min on 16 vCPUs (Intel Xeon).", "pydefect, finite-size charge corrections, 17 runs: 2 to 4 s each on 4 vCPUs, summing to 43 s.", "Its runs, timed or not, include those on the perfect crystal, and the semilocal search for the defect's structures."]}}